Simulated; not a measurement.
{"formula": "CuNb4Se8", "space_group": "C2/m", "property": "plasma frequency and Fermi velocity", "method": {"name": "r²SCAN+rVV10", "program": "The DFT code and BoltzTraP2 26.3.1", "known_error": "In our tests on 28 metals, its plasma frequencies missed the measured ones by 13% in the median and were mostly too high, most of all in the magnets Fe and FeSn, at 1.7 and 2.6 times the measured."}, "notes": ["BoltzTraP2 interpolated the bands from 613 irreducible k-points. The sums over the Fermi surface are at 300 K, without spin–orbit coupling. The plasma frequency is Drude's, unscreened. All electrons are taken to have one mean free path λ, which isn't calculated. Correlations that make electrons heavier are left out."], "caution": "The crystal's structure or ground state is in some doubt; see the notes after the results.", "values": {"plasma_frequency_eV": 2.1, "rms_fermi_velocity_1e5_m_per_s": 2.77, "resistivity_times_mean_free_path_1e-16_ohm_m2": 32.2, "lowest_plasma_frequency_eV": 0.89, "highest_plasma_frequency_eV": 3.03, "resistivity_times_mean_free_path_along_best_axis_1e-16_ohm_m2": 15.6, "resistivity_times_mean_free_path_along_worst_axis_1e-16_ohm_m2": 173}, "structure": {"cell": {"a": 26.045, "b": 3.489, "c": 6.026, "beta": 103.08}, "sites": [["Cu", "2a", 0, 0, 0], ["Nb", "4i", 0.1253, 0, 0.1136], ["Nb", "4i", 0.3745, 0, 0.3593], ["Se", "4i", 0.0583, 0, 0.7191], ["Se", "4i", 0.192, 0, 0.8588], ["Se", "4i", 0.3112, 0, 0.642], ["Se", "4i", 0.4388, 0, 0.7638]], "relaxed_in": "r²SCAN+rVV10", "starting_structure": "a calculated one from the Materials Project"}, "ground_state": {"method": "r²SCAN+rVV10", "program": "dft", "energy_above_hull_meV_per_atom": 14, "magnetic_order": "none"}, "notes_on_the_results": {"notes": ["The plasma frequency is 3.03 eV along c, 1.80 along b and 0.89 normal to the bc plane, with a root mean square of 2.10. On their own k-mesh, these sums have 0.45 states per eV and atom at the Fermi level.", "The resistivity times λ is 15.6 × 10⁻¹⁶ Ω m² along c, 43.0 along b and 173 normal to the bc plane, with a harmonic mean of 32.2.", "The remaining notes are on the crystal's structure and ground state.", "Another structure of this formula, one from our own calculations in space group Pm, lies 10 meV per atom below the crystal."]}, "run_times": {"this_property": ["r²SCAN+rVV10 single point with band energies, 5 runs (13 atoms, 192 k-points): from 15 s (bands at 95 k-points) to 61 s (bands at 613 k-points) on 16 vCPUs (AMD EPYC), summing to 3.1 min.", "BoltzTraP2, band interpolation and Boltzmann transport, 3 runs (13 atoms, 5 bands): from 2 s (95 irreducible k-points) to 3 s (613 irreducible k-points) on 4 vCPUs (Intel Xeon), summing to 7 s.", "Together these used 50 vCPU-minutes."]}}